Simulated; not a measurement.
{"material": "NiGa on ZnS(110)", "family": "semiconductors under one contact", "design": {"semiconductor": "ZnS", "face": "(110)", "contact": "NiGa"}, "name": "NiGa on ZnS(110)", "semiconductor": "ZnS", "semiconductor_face": "(110)", "contact": "NiGa", "contact_structure": "CsCl type", "contact_space_group": "Pm-3m", "spin": "none, so any magnetic order is left out", "terminating_element": null, "segregated_element": null, "method": "Periodic cells of alternating semiconductor and contact, each with two interfaces and its own orientation of the contact, which takes the strain. The learned potential PET-MAD chose each cell's endings and arrangement. Our DFT code then relaxed all but the semiconductor's middle in r²SCAN (PAW, 480 eV). A barrier joins r²SCAN's Fermi level to the bulk's HSE06 band edges through the electrostatic potential in that middle, with spin–orbit coupling in the valence edge. It and the interface energy are means of the cell's two interfaces. The interface energy is against the bulk semiconductor and the strained contact, whose strain energy is the learned potential's, at the chemical potentials given, which are in the middle of any range that is left free, and against the pure element for any added atoms. That with no reservoir has each cell at the potentials that favour it least, of those that the two crystals allow. A relaxation has settled once its forces are under 0.12 eV/Å and the next step promises under 0.03 eV, or once they are under 0.35 eV/Å and two steps have gained under 0.03 eV.", "check_against_measurements": {"summary": "The calculated electron barriers were compared with 84 published values, for cleanly laid metals and a few silicides on 16 semiconductors, and their difference between two semiconductors under one contact was 0.42 eV off (root mean square), or 0.38 eV without two partly finished cases. Diamond, SiC, GaN and ZnO were then set aside, as their barriers had been 0.6 to 1.2 eV off in separate checks of changing the contact, and on the other eleven it was 0.30 eV off, against 0.58 eV for predicting none, with barriers that were 0.16 eV too low on average, and nearly 0.4 eV on ZnS, ZnTe and CdTe. The difference between two contacts on one III–V crystal was worse than predicting none, and so was that between two nitrides or other such compounds on Si or Ge. On Ge, counting a later comparison, six of the seven contacts that were calculated under 0.35 eV measure 0.49 to 0.60. The ordered alloys, InAs, GaSb, AlSb, AlP, BP, BAs, BeTe, CdSe, the polar faces of CdS, compound contacts on any of these but Si and Ge, hole barriers, interface energies and the effect of changing the face are unchecked.", "properties": {"electron barrier": {"bar": "missed, with an error in a change of 0.42 eV, against a bar of 0.40 and 1.50 for predicting no change, once two partly finished cases are counted", "least_change_taken_as_resolved": "0.45 eV"}}, "failed": {"a barrier's change between two contacts on one III–V crystal": "an error in a change of 0.22 eV, against a bar of 0.40 and 0.17 for predicting no change", "a barrier's change between two nitrides or other such compounds on Si or Ge": "an error in a change of 0.36 eV, against a bar of 0.40 and 0.26 for predicting no change"}}, "notes": ["every interface is clean and at 0 K; the search lets the outer 3 to 4 Å of each crystal mix, which for a reactive metal can take up most or all of the contact, as that may be only 11 Å thick", "the search is short and can miss the lowest arrangement, and the barriers have no image lowering or band bending", "the k-mesh is shifted to leave out the zone's centre, so states at a band's very edge aren't sampled; a negative barrier means that the Fermi level lies in the band, and its size is rough", "VASP supplied the band edges' small steps from the k-mesh to the true extrema, and the spin–orbit shift"], "caution": "Some of these results are doubtful; see the notes after them.", "electron_barrier_eV": 1.4, "hole_barrier_eV": 1.96, "hse06_band_gap_eV": 3.36, "interface_energy_J_per_m2": 1.17, "interface_energy_with_no_reservoir_J_per_m2": 1.68, "values_are": "means over the cells", "cells_without_a_result": 0, "barrier_standard_error_eV": 0.07, "barrier_standard_error_is": "from the 0.14 eV by which such a contact's cells usually scatter", "chemical_potentials_against_the_elements_eV": {"Zn": -0.98, "S": -0.98, "Ni": -0.36, "Ga": -0.36}, "cells": [{"contact_face": "(100)", "contact_strains_percent": [5.9, -6.4], "area_angstrom2": 82.1, "formula": "Ga51Ni41S52Zn51", "electron_barrier_eV": 1.43, "hole_barrier_eV": 1.93, "interface_energy_J_per_m2": 1.24, "rough_electron_barriers_at_the_semiconductors_upper_and_lower_faces_from_the_field_in_its_middle_eV": [1.57, 1.29], "k_mesh": [6, 2, 1], "largest_force_eV_per_angstrom": 0.074, "relaxation_settled": true, "thickest_mixed_layer_angstrom": 0.1, "contact_atoms": 92, "contact_atoms_over_3.6_angstrom_from_the_semiconductors": 70, "structure_from_the_learned_potential": {"lattice_angstrom": [[0.0, 5.388, 0.0], [-15.24, 0.0, 0.0], [-3.338, -2.633, 39.184]], "species": ["Ga", "Ga", "Ga", "Ga", "Ga", "Ga", "Ga", "Ga", "Ga", "Ga", "Ni", "Ni", "Ni", "Ni", "Ni", "Ni", "Ni", "Ni", "Ni", "Ni", "Ga", "Ga", "Ga", "Ga", "Ga", "Ga", "Ga", "Ga", "Ga", "Ga", "Zn", "Zn", "Zn", "Ga", "S", "S", "S", "S", "S", "S", "S", "Zn", "Zn", "S", "Zn", "Zn", "Zn", "Zn", "Zn", "Zn", "S", "S", "S", "S", "S", "S", "S", "S", "Zn", "Zn", "Zn", "Zn", "S", "S", "S", "S", "Zn", "Zn", "Zn", "Zn", "S", "S", "S", "S", "Zn", "Zn", "Zn", "Zn", "S", "S", "S", "S", "Zn", "Zn", "Zn", "Zn", "S", "S", "S", "S", "Zn", "Zn", "Zn", "Zn", "S", "S", "S", "S", "Zn", "Zn", "Zn", "Zn", "S", "S", "S", "S", "Zn", "Zn", "Zn", "Zn", "S", "S", "S", "S", "Zn", "Zn", "Zn", "Zn", "Zn", "Zn", "Zn", "S", "S", "Zn", "S", "S", "S", "S", "S", "S", "Zn", "Zn", "Zn", "Zn", "Ni", "Ga", "Ga", "Ga", "Ga", "Ga", "Ga", "Ga", "Ga", "Ga", "Ga", "Ni", "Ni", "Ni", "Ni", "Ni", "Ni", "Ni", "Ni", "Ni", "Ni", "Ga", "Ga", "Ga", "Ga", "Ga", "Ga", "Ga", "Ga", "Ga", "Ga", "Ni", "Ni", "Ni", "Ni", "Ni", "Ni", "Ni", "Ni", "Ni", "Ni", "Ga", "Ga", "Ga", "Ga", "Ga", "Ga", "Ga", "Ga", "Ga", "Ga", "Ni", "Ni", "Ni", "Ni", "Ni", "Ni", "Ni", "Ni", "Ni", "Ni"], "cartesian_positions_angstrom": [[-2.638, 4.341, -16.734], [-8.863, 4.344, -16.678], [-5.746, 4.34, -16.734], [0.298, 4.324, -16.655], [-11.844, 4.324, -16.613], [-8.894, 1.635, -16.653], [-5.743, 1.655, -16.674], [-2.602, 1.639, -16.686], [-11.875, 1.636, -16.548], [0.318, 1.633, -16.59], [-7.356, 2.981, -15.31], [-4.128, 2.986, -15.338], [-10.34, 3.002, -15.137], [-7.298, 0.335, -15.248], [-1.219, 0.264, -15.122], [-4.168, 0.329, -15.283], [-1.183, 3.012, -15.145], [-10.337, 0.282, -15.093], [-13.402, 0.224, -15.203], [-13.414, 3.025, -15.161], [-8.666, 4.361, -13.794], [-5.73, 4.286, -14.023], [0.386, 1.608, -13.713], [-11.818, 4.337, -13.704], [-8.829, 1.628, -13.719], [-2.849, 4.349, -13.755], [0.289, 4.365, -13.694], [-2.684, 1.626, -13.67], [-5.72, 1.591, -13.745], [-11.965, 1.592, -13.685], [-1.948, 2.526, -11.475], [-13.343, 2.309, -11.588], [-5.716, 2.752, -11.577], [-9.487, 2.473, -11.492], [-15.186, 3.876, -11.397], [-3.741, 4.112, -11.448], [-11.43, 3.878, -11.371], [-7.765, 4.094, -11.418], [-5.725, 1.423, -9.606], [-1.872, 1.325, -9.502], [-13.329, 1.267, -9.513], [0.003, 5.336, -9.55], [-3.808, 5.458, -9.55], [-9.551, 1.35, -9.457], [-11.439, 5.339, -9.528], [-7.607, 5.446, -9.522], [-1.912, 2.698, -7.616], [-13.341, 2.666, -7.63], [-5.707, 2.704, -7.647], [-9.515, 2.74, -7.561], [-3.815, 4.064, -7.664], [0.004, 4.019, -7.628], [-11.436, 4.028, -7.614], [-7.608, 4.067, -7.642], [-13.34, 1.341, -5.718], [-9.52, 1.34, -5.715], [-5.709, 1.362, -5.738], [-1.909, 1.346, -5.719], [-11.437, 0.001, -5.704], [-7.602, 0.004, -5.706], [-3.812, -0.007, -5.721], [-0.006, -0.01, -5.719], [-11.43, 4.041, -3.81], [-7.62, 4.041, -3.81], [-3.81, 4.041, -3.81], [0.0, 4.041, -3.81], [-9.525, 2.694, -3.81], [-5.715, 2.694, -3.81], [-1.905, 2.694, -3.81], [-13.335, 2.694, -3.81], [-9.525, 1.347, -1.905], [-5.715, 1.347, -1.905], [-1.905, 1.347, -1.905], [-13.335, 1.347, -1.905], [-7.62, 0.0, -1.905], [-3.81, 0.0, -1.905], [0.0, 0.0, -1.905], [-11.43, 0.0, -1.905], [-7.62, 4.041, 0.0], [-3.81, 4.041, 0.0], [0.0, 4.041, 0.0], [-11.43, 4.041, 0.0], [-5.715, 2.694, 0.0], [-1.905, 2.694, 0.0], [-13.335, 2.694, 0.0], [-9.525, 2.694, 0.0], [-5.715, 1.347, 1.905], [-1.905, 1.347, 1.905], [-13.335, 1.347, 1.905], [-9.525, 1.347, 1.905], [-3.81, 0.0, 1.905], [0.0, 0.0, 1.905], [-11.43, 0.0, 1.905], [-7.62, 0.0, 1.905], [-3.81, 4.041, 3.81], [0.0, 4.041, 3.81], [-11.43, 4.041, 3.81], [-7.62, 4.041, 3.81], [-1.905, 2.694, 3.81], [-13.335, 2.694, 3.81], [-9.525, 2.694, 3.81], [-5.715, 2.694, 3.81], [-1.9, 1.344, 5.72], [-13.336, 1.345, 5.725], [-9.535, 1.35, 5.715], [-5.706, 1.35, 5.712], [0.002, -0.012, 5.731], [-11.435, -0.009, 5.728], [-7.62, 0.02, 5.686], [-3.803, -0.005, 5.723], [-7.621, 4.04, 7.56], [0.003, 4.021, 7.647], [-3.796, 4.051, 7.65], [-11.441, 4.048, 7.658], [-5.699, 2.715, 7.603], [-9.541, 2.709, 7.61], [-1.903, 2.681, 7.633], [-13.332, 2.675, 7.644], [-7.616, 5.467, 9.379], [-3.812, 5.407, 9.559], [-11.424, 5.393, 9.579], [-5.696, 1.383, 9.512], [-9.542, 1.374, 9.521], [0.004, 5.339, 9.574], [-1.887, 1.302, 9.529], [-13.344, 1.296, 9.545], [-7.617, 4.131, 11.243], [-3.796, 4.029, 11.459], [-11.455, 3.991, 11.471], [0.003, 3.872, 11.438], [-9.435, 2.626, 11.492], [-5.792, 2.636, 11.483], [-1.974, 2.485, 11.512], [-13.294, 2.437, 11.558], [-7.6, 0.207, 12.838], [-2.933, 1.65, 13.686], [-12.206, 1.648, 13.72], [-15.176, 4.426, 13.725], [-3.114, 4.397, 13.746], [-12.037, 4.4, 13.762], [-9.167, 1.716, 13.846], [-6.013, 1.712, 13.833], [-15.14, 1.664, 13.803], [-9.111, 4.364, 14.105], [-6.067, 4.365, 14.084], [-1.463, 3.074, 15.144], [-13.641, 3.08, 15.187], [-1.488, 0.289, 15.179], [-13.623, 0.282, 15.236], [-4.434, 0.368, 15.29], [-10.733, 0.366, 15.323], [-10.724, 3.037, 15.323], [-4.453, 3.037, 15.297], [-7.588, 0.423, 15.451], [-7.584, 3.059, 15.547], [-15.178, 1.69, 16.618], [-2.894, 1.699, 16.665], [-12.242, 1.698, 16.742], [-5.958, 1.702, 16.773], [-9.201, 1.703, 16.79], [-15.184, 4.376, 16.674], [-2.936, 4.38, 16.722], [-12.197, 4.381, 16.799], [-5.977, 4.41, 16.817], [-9.18, 4.41, 16.836], [-13.754, 3.035, 18.199], [-10.702, 3.04, 18.248], [-7.582, 3.046, 18.235], [-4.414, 3.04, 18.184], [-1.413, 3.033, 18.134], [-13.754, 0.35, 18.196], [-10.708, 0.362, 18.255], [-7.58, 0.371, 18.192], [-4.406, 0.359, 18.188], [-1.413, 0.351, 18.129], [-15.24, 4.388, 19.658], [-12.233, 4.391, 19.659], [-9.119, 4.401, 19.645], [-5.994, 4.398, 19.595], [-2.895, 4.389, 19.621], [-15.239, 1.692, 19.659], [-12.234, 1.7, 19.663], [-9.12, 1.702, 19.652], [-5.993, 1.701, 19.601], [-2.896, 1.696, 19.621], [-13.749, 3.051, 21.107], [-10.667, 3.061, 21.085], [-7.536, 3.062, 21.035], [-4.451, 3.053, 21.016], [-1.474, 3.044, 21.16], [-13.748, 0.344, 21.107], [-10.672, 0.35, 21.073], [-7.527, 0.349, 21.034], [-4.451, 0.345, 21.008], [-1.474, 0.342, 21.157]]}, "structure_relaxed_in_r2scan": {"lattice_angstrom": [[0.0, 5.388, 0.0], [-15.24, 0.0, 0.0], [-3.332, -2.643, 39.177]], "species": ["Ga", "Ga", "Ga", "Ga", "Ga", "Ga", "Ga", "Ga", "Ga", "Ga", "Ni", "Ni", "Ni", "Ni", "Ni", "Ni", "Ni", "Ni", "Ni", "Ni", "Ga", "Ga", "Ga", "Ga", "Ga", "Ga", "Ga", "Ga", "Ga", "Ga", "Zn", "Zn", "Zn", "Ga", "S", "S", "S", "S", "S", "S", "S", "Zn", "Zn", "S", "Zn", "Zn", "Zn", "Zn", "Zn", "Zn", "S", "S", "S", "S", "S", "S", "S", "S", "Zn", "Zn", "Zn", "Zn", "S", "S", "S", "S", "Zn", "Zn", "Zn", "Zn", "S", "S", "S", "S", "Zn", "Zn", "Zn", "Zn", "S", "S", "S", "S", "Zn", "Zn", "Zn", "Zn", "S", "S", "S", "S", "Zn", "Zn", "Zn", "Zn", "S", "S", "S", "S", "Zn", "Zn", "Zn", "Zn", "S", "S", "S", "S", "Zn", "Zn", "Zn", "Zn", "S", "S", "S", "S", "Zn", "Zn", "Zn", "Zn", "Zn", "Zn", "Zn", "S", "S", "Zn", "S", "S", "S", "S", "S", "S", "Zn", "Zn", "Zn", "Zn", "Ni", "Ga", "Ga", "Ga", "Ga", "Ga", "Ga", "Ga", "Ga", "Ga", "Ga", "Ni", "Ni", "Ni", "Ni", "Ni", "Ni", "Ni", "Ni", "Ni", "Ni", "Ga", "Ga", "Ga", "Ga", "Ga", "Ga", "Ga", "Ga", "Ga", "Ga", "Ni", "Ni", "Ni", "Ni", "Ni", "Ni", "Ni", "Ni", "Ni", "Ni", "Ga", "Ga", "Ga", "Ga", "Ga", "Ga", "Ga", "Ga", "Ga", "Ga", "Ni", "Ni", "Ni", "Ni", "Ni", "Ni", "Ni", "Ni", "Ni", "Ni"], "cartesian_positions_angstrom": [[-2.633, 4.352, -16.738], [-8.874, 4.359, -16.671], [-5.744, 4.352, -16.764], [0.265, 4.338, -16.643], [-11.837, 4.326, -16.604], [-8.905, 1.643, -16.646], [-5.745, 1.667, -16.676], [-2.592, 1.648, -16.69], [-11.876, 1.644, -16.532], [0.285, 1.634, -16.582], [-7.373, 2.991, -15.331], [-4.114, 3.001, -15.37], [-10.329, 3.013, -15.134], [-7.303, 0.367, -15.241], [-1.248, 0.258, -15.099], [-4.16, 0.352, -15.293], [-1.196, 3.023, -15.127], [-10.336, 0.29, -15.091], [-13.403, 0.202, -15.234], [-13.437, 3.033, -15.182], [-8.651, 4.375, -13.81], [-5.735, 4.306, -14.107], [0.397, 1.596, -13.738], [-11.816, 4.341, -13.718], [-8.842, 1.637, -13.707], [-2.888, 4.356, -13.751], [0.284, 4.374, -13.691], [-2.706, 1.638, -13.669], [-5.719, 1.639, -13.766], [-12.004, 1.587, -13.697], [-1.992, 2.506, -11.454], [-13.315, 2.296, -11.572], [-5.699, 2.697, -11.549], [-9.442, 2.466, -11.472], [-15.189, 3.849, -11.396], [-3.751, 4.112, -11.426], [-11.404, 3.877, -11.369], [-7.738, 4.093, -11.402], [-5.719, 1.405, -9.567], [-1.864, 1.31, -9.484], [-13.326, 1.249, -9.498], [0.007, 5.314, -9.562], [-3.805, 5.448, -9.539], [-9.549, 1.338, -9.444], [-11.435, 5.324, -9.53], [-7.602, 5.433, -9.514], [-1.907, 2.696, -7.613], [-13.339, 2.66, -7.631], [-5.704, 2.705, -7.634], [-9.514, 2.737, -7.56], [-3.809, 4.055, -7.644], [0.008, 4.014, -7.62], [-11.436, 4.022, -7.603], [-7.608, 4.064, -7.623], [-13.338, 1.34, -5.711], [-9.52, 1.34, -5.706], [-5.707, 1.357, -5.726], [-1.906, 1.342, -5.712], [-11.437, 0.002, -5.708], [-7.603, 0.008, -5.704], [-3.809, -0.007, -5.721], [-0.003, -0.01, -5.722], [-11.43, 4.041, -3.81], [-7.62, 4.041, -3.81], [-3.81, 4.041, -3.81], [0.0, 4.041, -3.81], [-9.525, 2.694, -3.81], [-5.715, 2.694, -3.81], [-1.905, 2.694, -3.81], [-13.335, 2.694, -3.81], [-9.525, 1.347, -1.905], [-5.715, 1.347, -1.905], [-1.905, 1.347, -1.905], [-13.335, 1.347, -1.905], [-7.62, 0.0, -1.905], [-3.81, 0.0, -1.905], [0.0, 0.0, -1.905], [-11.43, 0.0, -1.905], [-7.62, 4.041, 0.0], [-3.81, 4.041, 0.0], [0.0, 4.041, 0.0], [-11.43, 4.041, 0.0], [-5.715, 2.694, 0.0], [-1.905, 2.694, 0.0], [-13.335, 2.694, 0.0], [-9.525, 2.694, 0.0], [-5.715, 1.347, 1.905], [-1.905, 1.347, 1.905], [-13.335, 1.347, 1.905], [-9.525, 1.347, 1.905], [-3.81, 0.0, 1.905], [0.0, 0.0, 1.905], [-11.43, 0.0, 1.905], [-7.62, 0.0, 1.905], [-3.81, 4.041, 3.81], [0.0, 4.041, 3.81], [-11.43, 4.041, 3.81], [-7.62, 4.041, 3.81], [-1.905, 2.694, 3.81], [-13.335, 2.694, 3.81], [-9.525, 2.694, 3.81], [-5.715, 2.694, 3.81], [-1.9, 1.344, 5.718], [-13.337, 1.344, 5.72], [-9.536, 1.35, 5.71], [-5.704, 1.35, 5.709], [0.002, -0.012, 5.736], [-11.436, -0.007, 5.728], [-7.62, 0.025, 5.686], [-3.802, -0.005, 5.725], [-7.621, 4.047, 7.556], [0.002, 4.017, 7.646], [-3.793, 4.047, 7.64], [-11.444, 4.043, 7.644], [-5.701, 2.724, 7.601], [-9.538, 2.716, 7.608], [-1.902, 2.676, 7.637], [-13.335, 2.672, 7.645], [-7.617, 5.469, 9.385], [-3.823, 5.405, 9.555], [-11.414, 5.386, 9.569], [-5.699, 1.391, 9.499], [-9.542, 1.381, 9.508], [0.004, 5.302, 9.602], [-1.881, 1.282, 9.519], [-13.349, 1.273, 9.525], [-7.618, 4.146, 11.252], [-3.828, 4.05, 11.452], [-11.43, 4.005, 11.456], [0.002, 3.827, 11.46], [-9.406, 2.613, 11.498], [-5.825, 2.616, 11.495], [-2.051, 2.48, 11.484], [-13.234, 2.437, 11.518], [-7.594, 0.245, 12.838], [-2.923, 1.659, 13.686], [-12.25, 1.652, 13.717], [-15.165, 4.432, 13.743], [-3.138, 4.403, 13.757], [-12.026, 4.412, 13.762], [-9.158, 1.733, 13.857], [-6.016, 1.727, 13.853], [-15.123, 1.646, 13.894], [-9.091, 4.37, 14.094], [-6.084, 4.376, 14.089], [-1.457, 3.082, 15.146], [-13.628, 3.087, 15.222], [-1.508, 0.279, 15.184], [-13.59, 0.264, 15.286], [-4.437, 0.381, 15.297], [-10.733, 0.379, 15.306], [-10.731, 3.04, 15.31], [-4.464, 3.04, 15.308], [-7.594, 0.429, 15.475], [-7.583, 3.059, 15.558], [-15.182, 1.689, 16.632], [-2.89, 1.706, 16.653], [-12.225, 1.702, 16.752], [-5.964, 1.706, 16.78], [-9.212, 1.711, 16.784], [-15.19, 4.384, 16.667], [-2.938, 4.38, 16.715], [-12.173, 4.382, 16.814], [-5.974, 4.414, 16.821], [-9.198, 4.412, 16.824], [-13.765, 3.04, 18.175], [-10.687, 3.041, 18.241], [-7.598, 3.055, 18.225], [-4.4, 3.034, 18.161], [-1.406, 3.039, 18.119], [-13.756, 0.349, 18.182], [-10.699, 0.366, 18.258], [-7.6, 0.364, 18.171], [-4.379, 0.368, 18.161], [-1.421, 0.35, 18.113], [-15.248, 4.391, 19.666], [-12.238, 4.39, 19.654], [-9.128, 4.403, 19.661], [-5.979, 4.401, 19.579], [-2.889, 4.388, 19.622], [-15.242, 1.692, 19.666], [-12.243, 1.705, 19.659], [-9.121, 1.704, 19.653], [-5.995, 1.701, 19.577], [-2.881, 1.7, 19.622], [-13.747, 3.054, 21.12], [-10.679, 3.061, 21.099], [-7.512, 3.068, 21.036], [-4.458, 3.049, 20.995], [-1.473, 3.041, 21.195], [-13.746, 0.342, 21.119], [-10.689, 0.35, 21.095], [-7.502, 0.347, 21.023], [-4.446, 0.349, 21.003], [-1.486, 0.344, 21.199]]}}, {"contact_face": "(100)", "contact_strains_percent": [4.7, -1.3], "area_angstrom2": 102.6, "formula": "Ga61Ni48S75Zn72", "electron_barrier_eV": 1.54, "hole_barrier_eV": 1.82, "interface_energy_J_per_m2": 1.23, "rough_electron_barriers_at_the_semiconductors_upper_and_lower_faces_from_the_field_in_its_middle_eV": [1.43, 1.65], "k_mesh": [4, 2, 1], "largest_force_eV_per_angstrom": 0.052, "relaxation_settled": true, "thickest_mixed_layer_angstrom": 0.3, "contact_atoms": 109, "contact_atoms_over_3.6_angstrom_from_the_semiconductors": 85, "structure_from_the_learned_potential": {"lattice_angstrom": [[-7.62, 5.388, 0.0], [-3.81, -10.776, 0.0], [-0.935, -0.883, 42.391]], "species": ["Ga", "Ga", "Ga", "Ga", "Ga", "Ga", "Ga", "Ga", "Ga", "Ga", "Ga", "Ga", "Ni", "Ni", "Ni", "Ni", "Ni", "Ni", "Ni", "Ni", "Ni", "Ni", "Ni", "Ni", "Ga", "Ga", "Ga", "Ga", "Ga", "Ga", "Ga", "Ga", "Ga", "Ga", "Ga", "Ga", "S", "S", "Zn", "Zn", "Zn", "S", "S", "S", "Zn", "S", "Zn", "Zn", "Zn", "S", "Zn", "S", "S", "Zn", "S", "S", "S", "S", "S", "S", "Zn", "Zn", "Zn", "Zn", "Zn", "Zn", "Zn", "Zn", "Zn", "Zn", "S", "S", "S", "S", "S", "S", "S", "S", "S", "S", "Zn", "Zn", "Zn", "Zn", "Zn", "S", "S", "S", "S", "S", "Zn", "Zn", "Zn", "Zn", "Zn", "S", "S", "S", "S", "S", "Zn", "Zn", "Zn", "Zn", "Zn", "S", "S", "S", "S", "S", "Zn", "Zn", "Zn", "Zn", "Zn", "S", "S", "S", "S", "S", "Zn", "Zn", "Zn", "Zn", "Zn", "S", "S", "S", "S", "S", "Zn", "Zn", "Zn", "Zn", "Zn", "S", "S", "S", "S", "S", "Zn", "Zn", "Zn", "Zn", "Zn", "S", "S", "S", "S", "S", "Zn", "Zn", "Zn", "Zn", "Zn", "Zn", "Zn", "Zn", "Zn", "Zn", "S", "S", "S", "S", "S", "S", "Zn", "S", "S", "Zn", "S", "Zn", "Zn", "Zn", "S", "Zn", "S", "S", "S", "Zn", "Ga", "Zn", "S", "S", "Ga", "Ga", "Ga", "Ga", "Ga", "Ga", "Ga", "Ga", "Ga", "Ga", "Ga", "Ga", "Ni", "Ni", "Ni", "Ni", "Ni", "Ni", "Ni", "Ni", "Ni", "Ni", "Ni", "Ni", "Ga", "Ga", "Ga", "Ga", "Ga", "Ga", "Ga", "Ga", "Ga", "Ga", "Ga", "Ga", "Ni", "Ni", "Ni", "Ni", "Ni", "Ni", "Ni", "Ni", "Ni", "Ni", "Ni", "Ni", "Ga", "Ga", "Ga", "Ga", "Ga", "Ga", "Ga", "Ga", "Ga", "Ga", "Ga", "Ga", "Ni", "Ni", "Ni", "Ni", "Ni", "Ni", "Ni", "Ni", "Ni", "Ni", "Ni", "Ni"], "cartesian_positions_angstrom": [[-9.314, -3.654, -18.454], [-7.402, 1.831, -18.421], [-6.4, -4.516, -18.408], [-4.54, -8.095, -18.395], [-5.427, -1.842, -18.366], [-7.372, -7.177, -18.382], [-4.458, 0.827, -18.36], [-8.309, -0.929, -18.368], [-2.639, -2.684, -18.332], [-3.546, -5.445, -18.349], [-1.72, -0.031, -18.314], [-6.497, 4.47, -18.34], [-6.392, 0.054, -17.113], [-5.411, 2.707, -17.051], [-9.238, 0.867, -17.006], [-8.373, -5.384, -17.015], [-3.624, -9.862, -16.992], [-10.157, -1.896, -16.994], [-5.525, -6.311, -16.978], [-7.453, -2.8, -16.974], [-2.667, 1.838, -16.944], [-4.438, -3.644, -16.941], [-0.849, -1.85, -16.826], [-3.551, -0.999, -16.486], [-5.612, -1.821, -15.667], [-7.256, 1.791, -15.635], [-6.361, -4.48, -15.607], [-3.554, -5.58, -15.583], [-9.312, -3.643, -15.571], [-4.554, -8.079, -15.547], [-6.47, 4.423, -15.52], [-4.597, 0.941, -15.501], [-8.297, -0.98, -15.515], [-1.679, 0.062, -15.488], [-7.443, -7.139, -15.429], [-2.549, -2.924, -15.372], [-5.184, -9.272, -13.541], [-5.986, 1.386, -13.552], [-7.865, -0.054, -13.318], [-11.059, -5.479, -13.303], [-7.573, -5.747, -13.326], [-5.822, -4.139, -13.278], [-9.233, -4.036, -13.264], [-2.035, -3.796, -13.212], [-3.822, -5.321, -13.188], [-3.874, -1.161, -11.571], [-5.755, 2.602, -11.485], [-5.642, -8.163, -11.43], [-5.673, -2.55, -11.426], [-7.583, 4.046, -11.414], [-9.463, -2.646, -11.379], [-3.78, -6.749, -11.397], [-7.632, -1.268, -11.381], [-2.032, -2.454, -11.329], [-7.604, -6.919, -11.368], [-5.726, -4.027, -9.586], [-1.888, 1.294, -9.54], [-9.486, -4.058, -9.534], [-1.928, -3.975, -9.53], [-5.73, 1.353, -9.532], [-3.846, -0.041, -9.585], [-7.592, -5.43, -9.538], [-7.58, 5.379, -9.499], [-3.807, -5.35, -9.502], [-7.65, 0.06, -9.473], [-5.703, -8.101, -7.641], [-5.717, -2.698, -7.644], [-9.515, -2.698, -7.62], [-5.71, 2.698, -7.626], [-1.923, -2.675, -7.598], [-3.805, -6.736, -7.628], [-3.826, -1.332, -7.628], [-7.604, -6.744, -7.617], [-7.623, -1.339, -7.613], [-7.615, 4.039, -7.602], [-5.714, -4.036, -5.728], [-5.715, 1.351, -5.719], [-1.908, -4.042, -5.712], [-5.715, -9.429, -5.721], [-9.52, -4.042, -5.717], [-3.814, 0.001, -5.713], [-7.612, -5.388, -5.711], [0.002, 0.006, -5.703], [-3.813, -5.389, -5.712], [-7.619, 0.005, -5.704], [-3.81, -1.347, -3.81], [-7.62, -6.735, -3.81], [-7.62, 4.041, -3.81], [-3.81, -6.735, -3.81], [-7.62, -1.347, -3.81], [-5.715, -8.082, -3.81], [-5.715, -2.694, -3.81], [-9.525, -2.694, -3.81], [-1.905, -2.694, -3.81], [-5.715, 2.694, -3.81], [-5.715, -9.429, -1.905], [-5.715, -4.041, -1.905], [-9.525, -4.041, -1.905], [-1.905, -4.041, -1.905], [-5.715, 1.347, -1.905], [-3.81, -5.388, -1.905], [-3.81, 0.0, -1.905], [-7.62, 0.0, -1.905], [-3.81, -10.776, -1.905], [-7.62, -5.388, -1.905], [-3.81, -6.735, 0.0], [-3.81, -1.347, 0.0], [-7.62, -1.347, 0.0], [-7.62, 4.041, 0.0], [-7.62, -6.735, 0.0], [-1.905, -2.694, 0.0], [-5.715, -8.082, 0.0], [-5.715, 2.694, 0.0], [-9.525, -2.694, 0.0], [-5.715, -2.694, 0.0], [-1.905, -4.041, 1.905], [-5.715, -9.429, 1.905], [-5.715, 1.347, 1.905], [-9.525, -4.041, 1.905], [-5.715, -4.041, 1.905], [-3.81, -10.776, 1.905], [-3.81, -5.388, 1.905], [-7.62, -5.388, 1.905], [-7.62, 0.0, 1.905], [-3.81, 0.0, 1.905], [-7.62, 4.041, 3.81], [-3.81, -6.735, 3.81], [-7.62, -6.735, 3.81], [-7.62, -1.347, 3.81], [-3.81, -1.347, 3.81], [-9.525, -2.694, 3.81], [-1.905, -2.694, 3.81], [-5.715, -2.694, 3.81], [-5.715, 2.694, 3.81], [-5.715, -8.082, 3.81], [-9.524, -4.037, 5.729], [-1.906, -4.038, 5.722], [-5.718, -4.043, 5.713], [-5.716, 1.344, 5.722], [-5.71, -9.434, 5.715], [-7.625, -0.002, 5.713], [0.007, -0.001, 5.706], [-3.81, 0.003, 5.702], [-7.623, -5.39, 5.71], [-3.81, -5.385, 5.704], [-7.606, 4.021, 7.61], [-3.809, -1.35, 7.606], [-3.813, -6.728, 7.617], [-7.635, -1.333, 7.633], [-7.619, -6.74, 7.626], [-5.733, -2.681, 7.601], [-5.707, -8.083, 7.608], [-1.908, -2.697, 7.628], [-9.525, -2.696, 7.64], [-5.702, 2.665, 7.641], [-3.838, -5.34, 9.485], [-7.594, 5.373, 9.49], [-3.784, -0.014, 9.504], [-7.606, -5.357, 9.5], [-7.665, -0.055, 9.597], [-1.875, 1.325, 9.519], [-1.921, -4.037, 9.541], [-5.733, -3.98, 9.535], [-5.712, 1.293, 9.55], [-9.53, -4.034, 9.582], [-7.614, 3.858, 11.332], [-5.845, -2.465, 11.337], [-7.57, -6.761, 11.392], [-3.816, -6.664, 11.4], [-5.634, -8.049, 11.362], [-3.781, -1.337, 11.424], [-9.49, -2.576, 11.432], [-5.616, 2.598, 11.447], [-1.982, -2.81, 11.507], [-7.697, -1.182, 11.579], [-7.604, -5.384, 13.223], [-5.862, -3.8, 13.219], [-5.4, -9.471, 13.251], [-9.666, -4.248, 13.256], [-4.064, -5.432, 13.337], [-7.598, 4.944, 13.348], [-3.46, -0.122, 13.346], [-5.161, 1.528, 13.54], [-2.176, -4.005, 13.559], [-6.319, -2.909, 15.391], [-7.437, 3.654, 15.482], [-4.478, -6.362, 15.527], [-5.422, 0.064, 15.507], [-8.41, 0.923, 15.522], [-2.648, -0.958, 15.548], [-4.534, 2.719, 15.563], [-5.458, -9.042, 15.599], [-7.357, -5.57, 15.614], [-10.111, -4.406, 15.648], [-3.447, -3.597, 15.664], [-9.375, -1.787, 15.728], [-7.291, -0.97, 16.506], [-4.625, -1.845, 16.884], [-6.486, 1.833, 16.932], [-8.186, -3.613, 16.952], [-9.38, -6.301, 16.978], [-6.324, -7.284, 17.004], [-3.626, -8.144, 17.009], [-3.592, 0.944, 17.001], [-0.682, 0.018, 17.028], [-5.43, -4.519, 17.029], [-1.583, -2.68, 17.046], [-2.584, -5.338, 17.14], [-5.527, -0.005, 18.327], [-2.649, -0.902, 18.344], [-7.361, -5.443, 18.359], [-6.438, -2.654, 18.361], [-8.255, 0.83, 18.386], [-4.49, -6.304, 18.4], [-4.544, 2.699, 18.394], [-9.208, -1.823, 18.408], [-7.365, 3.595, 18.421], [-10.184, -4.489, 18.435], [-3.567, -3.562, 18.442], [-5.471, -9.03, 18.467], [-6.422, -7.199, 19.814], [-3.548, -8.094, 19.818], [-8.262, -3.6, 19.796], [-3.611, 0.877, 19.78], [-0.703, -0.027, 19.845], [-9.263, -6.304, 19.817], [-4.574, -1.771, 19.762], [-1.643, -2.693, 19.785], [-6.429, 1.764, 19.811], [-5.49, -4.491, 19.794], [-2.546, -5.409, 19.824], [-7.338, -0.904, 19.896], [-7.351, -5.396, 21.202], [-4.5, -6.287, 21.188], [-9.247, -1.814, 21.223], [-4.502, 2.666, 21.204], [-5.477, -8.998, 21.207], [-10.218, -4.502, 21.197], [-5.457, 0.001, 21.222], [-2.632, -0.903, 21.164], [-7.377, 3.568, 21.22], [-6.394, -2.718, 21.228], [-3.561, -3.6, 21.169], [-8.32, 0.907, 21.229], [-6.396, -7.191, 22.586], [-3.554, -8.086, 22.582], [-8.315, -3.614, 22.61], [-3.565, 0.864, 22.616], [-0.754, -0.033, 22.594], [-9.266, -6.309, 22.559], [-4.47, -1.814, 22.565], [-1.729, -2.669, 22.598], [-6.407, 1.808, 22.619], [-5.408, -4.501, 22.617], [-2.622, -5.385, 22.593], [-7.321, -0.912, 22.628]]}, "structure_relaxed_in_r2scan": {"lattice_angstrom": [[-7.62, 5.388, 0.0], [-3.81, -10.776, 0.0], [-0.935, -0.91, 42.429]], "species": ["Ga", "Ga", "Ga", "Ga", "Ga", "Ga", "Ga", "Ga", "Ga", "Ga", "Ga", "Ga", "Ni", "Ni", "Ni", "Ni", "Ni", "Ni", "Ni", "Ni", "Ni", "Ni", "Ni", "Ni", "Ga", "Ga", "Ga", "Ga", "Ga", "Ga", "Ga", "Ga", "Ga", "Ga", "Ga", "Ga", "S", "S", "Zn", "Zn", "Zn", "S", "S", "S", "Zn", "S", "Zn", "Zn", "Zn", "S", "Zn", "S", "S", "Zn", "S", "S", "S", "S", "S", "S", "Zn", "Zn", "Zn", "Zn", "Zn", "Zn", "Zn", "Zn", "Zn", "Zn", "S", "S", "S", "S", "S", "S", "S", "S", "S", "S", "Zn", "Zn", "Zn", "Zn", "Zn", "S", "S", "S", "S", "S", "Zn", "Zn", "Zn", "Zn", "Zn", "S", "S", "S", "S", "S", "Zn", "Zn", "Zn", "Zn", "Zn", "S", "S", "S", "S", "S", "Zn", "Zn", "Zn", "Zn", "Zn", "S", "S", "S", "S", "S", "Zn", "Zn", "Zn", "Zn", "Zn", "S", "S", "S", "S", "S", "Zn", "Zn", "Zn", "Zn", "Zn", "S", "S", "S", "S", "S", "Zn", "Zn", "Zn", "Zn", "Zn", "S", "S", "S", "S", "S", "Zn", "Zn", "Zn", "Zn", "Zn", "Zn", "Zn", "Zn", "Zn", "Zn", "S", "S", "S", "S", "S", "S", "Zn", "S", "S", "Zn", "S", "Zn", "Zn", "Zn", "S", "Zn", "S", "S", "S", "Zn", "Ga", "Zn", "S", "S", "Ga", "Ga", "Ga", "Ga", "Ga", "Ga", "Ga", "Ga", "Ga", "Ga", "Ga", "Ga", "Ni", "Ni", "Ni", "Ni", "Ni", "Ni", "Ni", "Ni", "Ni", "Ni", "Ni", "Ni", "Ga", "Ga", "Ga", "Ga", "Ga", "Ga", "Ga", "Ga", "Ga", "Ga", "Ga", "Ga", "Ni", "Ni", "Ni", "Ni", "Ni", "Ni", "Ni", "Ni", "Ni", "Ni", "Ni", "Ni", "Ga", "Ga", "Ga", "Ga", "Ga", "Ga", "Ga", "Ga", "Ga", "Ga", "Ga", "Ga", "Ni", "Ni", "Ni", "Ni", "Ni", "Ni", "Ni", "Ni", "Ni", "Ni", "Ni", "Ni"], "cartesian_positions_angstrom": [[-9.37, -3.674, -18.473], [-7.417, 1.904, -18.437], [-6.372, -4.469, -18.42], [-4.532, -8.046, -18.394], [-5.399, -1.815, -18.385], [-7.335, -7.149, -18.42], [-4.432, 0.84, -18.387], [-8.279, -0.892, -18.365], [-2.648, -2.626, -18.358], [-3.559, -5.426, -18.352], [-1.765, -0.016, -18.306], [-6.529, 4.493, -18.341], [-6.371, 0.17, -17.148], [-5.335, 2.745, -17.052], [-9.235, 0.899, -17.014], [-8.351, -5.397, -17.057], [-3.711, -9.835, -16.967], [-10.118, -1.895, -17.005], [-5.569, -6.252, -16.986], [-7.561, -2.859, -17.002], [-2.678, 1.892, -16.917], [-4.333, -3.612, -16.883], [-0.913, -1.794, -16.785], [-3.545, -1.086, -16.467], [-5.683, -1.768, -15.751], [-7.25, 1.847, -15.653], [-6.307, -4.403, -15.599], [-3.539, -5.584, -15.608], [-9.353, -3.667, -15.572], [-4.558, -8.014, -15.544], [-6.484, 4.448, -15.57], [-4.582, 0.916, -15.529], [-8.256, -0.954, -15.548], [-1.76, 0.094, -15.471], [-7.457, -7.081, -15.414], [-2.509, -2.929, -15.314], [-5.15, -9.279, -13.543], [-6.007, 1.38, -13.574], [-7.859, -0.102, -13.318], [-11.015, -5.488, -13.294], [-7.553, -5.8, -13.293], [-5.825, -4.178, -13.248], [-9.202, -4.042, -13.259], [-2.036, -3.836, -13.173], [-3.828, -5.355, -13.186], [-3.88, -1.164, -11.579], [-5.777, 2.57, -11.504], [-5.653, -8.194, -11.422], [-5.67, -2.57, -11.444], [-7.591, 4.032, -11.413], [-9.466, -2.668, -11.379], [-3.789, -6.781, -11.391], [-7.632, -1.289, -11.366], [-2.046, -2.465, -11.316], [-7.618, -6.957, -11.335], [-5.726, -4.036, -9.581], [-1.891, 1.272, -9.524], [-9.49, -4.07, -9.524], [-1.935, -3.986, -9.518], [-5.736, 1.339, -9.524], [-3.854, -0.054, -9.591], [-7.593, -5.436, -9.537], [-7.579, 5.366, -9.502], [-3.813, -5.364, -9.511], [-7.656, 0.055, -9.473], [-5.708, -8.109, -7.643], [-5.721, -2.704, -7.649], [-9.519, -2.702, -7.622], [-5.71, 2.692, -7.629], [-1.925, -2.68, -7.596], [-3.81, -6.744, -7.628], [-3.829, -1.342, -7.627], [-7.605, -6.75, -7.611], [-7.628, -1.348, -7.611], [-7.617, 4.03, -7.6], [-5.715, -4.039, -5.726], [-5.716, 1.349, -5.716], [-1.91, -4.045, -5.707], [-5.716, -9.432, -5.717], [-9.522, -4.045, -5.714], [-3.816, -0.003, -5.723], [-7.614, -5.391, -5.717], [0.0, 0.003, -5.711], [-3.815, -5.394, -5.721], [-7.619, 0.002, -5.712], [-3.81, -1.347, -3.81], [-7.62, -6.735, -3.81], [-7.62, 4.041, -3.81], [-3.81, -6.735, -3.81], [-7.62, -1.347, -3.81], [-5.715, -8.082, -3.81], [-5.715, -2.694, -3.81], [-9.525, -2.694, -3.81], [-1.905, -2.694, -3.81], [-5.715, 2.694, -3.81], [-5.715, -9.429, -1.905], [-5.715, -4.041, -1.905], [-9.525, -4.041, -1.905], [-1.905, -4.041, -1.905], [-5.715, 1.347, -1.905], [-3.81, -5.388, -1.905], [-3.81, 0.0, -1.905], [-7.62, 0.0, -1.905], [-3.81, -10.776, -1.905], [-7.62, -5.388, -1.905], [-3.81, -6.735, 0.0], [-3.81, -1.347, 0.0], [-7.62, -1.347, 0.0], [-7.62, 4.041, 0.0], [-7.62, -6.735, 0.0], [-1.905, -2.694, 0.0], [-5.715, -8.082, 0.0], [-5.715, 2.694, 0.0], [-9.525, -2.694, 0.0], [-5.715, -2.694, 0.0], [-1.905, -4.041, 1.905], [-5.715, -9.429, 1.905], [-5.715, 1.347, 1.905], [-9.525, -4.041, 1.905], [-5.715, -4.041, 1.905], [-3.81, -10.776, 1.905], [-3.81, -5.388, 1.905], [-7.62, -5.388, 1.905], [-7.62, 0.0, 1.905], [-3.81, 0.0, 1.905], [-7.62, 4.041, 3.81], [-3.81, -6.735, 3.81], [-7.62, -6.735, 3.81], [-7.62, -1.347, 3.81], [-3.81, -1.347, 3.81], [-9.525, -2.694, 3.81], [-1.905, -2.694, 3.81], [-5.715, -2.694, 3.81], [-5.715, 2.694, 3.81], [-5.715, -8.082, 3.81], [-9.524, -4.039, 5.727], [-1.906, -4.04, 5.718], [-5.72, -4.046, 5.709], [-5.716, 1.343, 5.719], [-5.712, -9.434, 5.712], [-7.626, -0.004, 5.719], [0.006, -0.002, 5.709], [-3.811, 0.002, 5.705], [-7.624, -5.394, 5.716], [-3.809, -5.386, 5.708], [-7.606, 4.021, 7.606], [-3.81, -1.356, 7.597], [-3.814, -6.734, 7.612], [-7.636, -1.34, 7.63], [-7.619, -6.744, 7.628], [-5.735, -2.684, 7.597], [-5.708, -8.084, 7.608], [-1.906, -2.696, 7.626], [-9.526, -2.701, 7.642], [-5.705, 2.666, 7.64], [-3.841, -5.337, 9.477], [-7.591, 5.363, 9.496], [-3.78, -0.021, 9.494], [-7.608, -5.37, 9.513], [-7.668, -0.061, 9.597], [-1.874, 1.315, 9.505], [-1.922, -4.044, 9.527], [-5.739, -3.987, 9.523], [-5.71, 1.28, 9.531], [-9.527, -4.041, 9.574], [-7.616, 3.825, 11.314], [-5.856, -2.466, 11.322], [-7.572, -6.784, 11.395], [-3.816, -6.68, 11.372], [-5.632, -8.071, 11.357], [-3.789, -1.345, 11.402], [-9.484, -2.585, 11.435], [-5.615, 2.565, 11.441], [-2.001, -2.83, 11.509], [-7.7, -1.176, 11.582], [-7.601, -5.392, 13.225], [-5.859, -3.811, 13.193], [-5.364, -9.474, 13.24], [-9.651, -4.252, 13.239], [-4.074, -5.474, 13.32], [-7.559, 4.929, 13.317], [-3.404, -0.144, 13.327], [-5.118, 1.518, 13.543], [-2.22, -4.0, 13.568], [-6.255, -2.887, 15.353], [-7.465, 3.688, 15.46], [-4.434, -6.339, 15.54], [-5.406, 0.063, 15.5], [-8.421, 0.882, 15.513], [-2.672, -0.945, 15.566], [-4.534, 2.761, 15.568], [-5.485, -9.052, 15.597], [-7.339, -5.586, 15.638], [-10.042, -4.34, 15.661], [-3.447, -3.563, 15.693], [-9.385, -1.761, 15.772], [-7.254, -0.992, 16.491], [-4.651, -1.822, 16.914], [-6.543, 1.828, 16.865], [-8.051, -3.571, 16.874], [-9.44, -6.284, 16.978], [-6.276, -7.274, 17.028], [-3.7, -8.161, 17.009], [-3.612, 0.978, 16.983], [-0.646, 0.025, 17.04], [-5.432, -4.514, 17.033], [-1.538, -2.662, 17.034], [-2.591, -5.299, 17.151], [-5.575, 0.027, 18.31], [-2.651, -0.894, 18.337], [-7.391, -5.439, 18.356], [-6.457, -2.61, 18.384], [-8.248, 0.814, 18.4], [-4.465, -6.284, 18.416], [-4.548, 2.735, 18.376], [-9.183, -1.819, 18.414], [-7.349, 3.584, 18.426], [-10.167, -4.447, 18.434], [-3.563, -3.546, 18.463], [-5.487, -9.043, 18.488], [-6.384, -7.186, 19.821], [-3.546, -8.077, 19.807], [-8.248, -3.605, 19.79], [-3.674, 0.891, 19.715], [-0.665, -0.037, 19.826], [-9.303, -6.286, 19.813], [-4.61, -1.737, 19.718], [-1.596, -2.698, 19.769], [-6.42, 1.787, 19.824], [-5.519, -4.484, 19.765], [-2.499, -5.405, 19.849], [-7.346, -0.899, 19.993], [-7.36, -5.387, 21.215], [-4.488, -6.286, 21.201], [-9.246, -1.822, 21.258], [-4.481, 2.672, 21.201], [-5.462, -9.001, 21.217], [-10.231, -4.491, 21.223], [-5.446, 0.026, 21.233], [-2.629, -0.872, 21.124], [-7.384, 3.576, 21.265], [-6.399, -2.73, 21.259], [-3.562, -3.604, 21.156], [-8.311, 0.926, 21.274], [-6.393, -7.183, 22.603], [-3.516, -8.079, 22.639], [-8.337, -3.619, 22.681], [-3.542, 0.866, 22.662], [-0.823, -0.044, 22.651], [-9.259, -6.322, 22.578], [-4.44, -1.802, 22.492], [-1.77, -2.645, 22.599], [-6.372, 1.822, 22.677], [-5.381, -4.507, 22.638], [-2.645, -5.379, 22.641], [-7.29, -0.891, 22.681]]}}, {"contact_face": "(100)", "contact_strains_percent": [-0.7, -6.4], "area_angstrom2": 61.6, "formula": "Ga40Ni32S45Zn44", "electron_barrier_eV": 1.4, "hole_barrier_eV": 1.96, "interface_energy_J_per_m2": 1.28, "rough_electron_barriers_at_the_semiconductors_upper_and_lower_faces_from_the_field_in_its_middle_eV": [1.33, 1.48], "k_mesh": [6, 2, 1], "largest_force_eV_per_angstrom": 0.094, "relaxation_settled": true, "thickest_mixed_layer_angstrom": 0.0, "contact_atoms": 72, "contact_atoms_over_3.6_angstrom_from_the_semiconductors": 55, "structure_from_the_learned_potential": {"lattice_angstrom": [[0.0, 5.388, 0.0], [-11.43, 0.0, 0.0], [-3.858, -2.571, 43.482]], "species": ["Ga", "Ga", "Ga", "Ga", "Ga", "Ga", "Ga", "Ga", "Ni", "Ni", "Ni", "Ni", "Ni", "Ni", "Ni", "Ni", "Ga", "Ga", "Ga", "Ga", "Ga", "Ga", "Ga", "Ga", "Zn", "Zn", "Zn", "S", "S", "S", "Zn", "Zn", "Zn", "S", "S", "S", "S", "S", "S", "Zn", "Zn", "Zn", "Zn", "Zn", "Zn", "S", "S", "S", "S", "S", "S", "Zn", "Zn", "Zn", "S", "S", "S", "Zn", "Zn", "Zn", "S", "S", "S", "Zn", "Zn", "Zn", "S", "S", "S", "Zn", "Zn", "Zn", "S", "S", "S", "Zn", "Zn", "Zn", "S", "S", "S", "Zn", "Zn", "Zn", "S", "S", "S", "Zn", "Zn", "Zn", "S", "S", "S", "Zn", "Zn", "Zn", "Zn", "Zn", "Zn", "S", "S", "S", "S", "Zn", "S", "S", "Zn", "Zn", "S", "Zn", "S", "S", "Zn", "Ga", "Ga", "Ga", "Ga", "Ga", "Ga", "Ni", "Ga", "Ga", "Ni", "Ni", "Ni", "Ni", "Ni", "Ni", "Ni", "Ga", "Ga", "Ga", "Ga", "Ga", "Ga", "Ga", "Ga", "Ni", "Ni", "Ni", "Ni", "Ni", "Ni", "Ni", "Ni", "Ga", "Ga", "Ga", "Ga", "Ga", "Ga", "Ga", "Ga", "Ni", "Ni", "Ni", "Ni", "Ni", "Ni", "Ni", "Ni"], "cartesian_positions_angstrom": [[-10.491, 1.647, -18.748], [-4.734, 1.648, -18.741], [-1.88, 1.64, -18.733], [-7.625, 1.65, -18.693], [-10.531, 4.34, -18.704], [-4.694, 4.335, -18.698], [-7.624, 4.344, -18.643], [-1.883, 4.338, -18.676], [-6.094, 0.283, -17.227], [-9.144, 0.283, -17.216], [-6.129, 3.025, -17.17], [-9.108, 3.026, -17.163], [-0.495, 0.332, -17.124], [-3.29, 0.333, -17.142], [-0.463, 2.955, -17.131], [-3.322, 2.953, -17.14], [-7.613, 1.599, -15.903], [-1.899, 4.329, -15.647], [-4.835, 1.654, -15.645], [-10.391, 1.656, -15.63], [-1.898, 1.689, -15.593], [-7.614, 4.29, -15.604], [-10.526, 4.318, -15.562], [-4.701, 4.319, -15.58], [-7.614, 5.42, -13.425], [-11.405, 5.156, -13.368], [-3.829, 5.147, -13.385], [-5.614, 1.374, -13.338], [-9.619, 1.374, -13.33], [-1.904, 1.203, -13.295], [-9.523, 2.747, -11.439], [-1.904, 2.664, -11.43], [-5.708, 2.745, -11.445], [-7.616, 4.09, -11.486], [-0.02, 4.013, -11.379], [-3.785, 4.016, -11.386], [-9.514, 1.359, -9.557], [-5.721, 1.36, -9.56], [-1.903, 1.341, -9.52], [-7.617, 5.389, -9.54], [-11.422, 5.401, -9.501], [-3.813, 5.4, -9.504], [-9.517, 2.693, -7.628], [-5.718, 2.692, -7.629], [-1.903, 2.704, -7.614], [-7.618, 4.048, -7.635], [-11.422, 4.043, -7.613], [-3.814, 4.044, -7.615], [-1.904, 1.348, -5.718], [-9.521, 1.349, -5.722], [-5.717, 1.349, -5.723], [-11.426, 0.002, -5.705], [-7.619, -0.004, -5.713], [-3.812, 0.001, -5.706], [-11.43, 4.041, -3.81], [-7.62, 4.041, -3.81], [-3.81, 4.041, -3.81], [-9.525, 2.694, -3.81], [-5.715, 2.694, -3.81], [-1.905, 2.694, -3.81], [-9.525, 1.347, -1.905], [-5.715, 1.347, -1.905], [-1.905, 1.347, -1.905], [-7.62, 0.0, -1.905], [-3.81, 0.0, -1.905], [-11.43, 0.0, -1.905], [-7.62, 4.041, 0.0], [-3.81, 4.041, 0.0], [-11.43, 4.041, 0.0], [-5.715, 2.694, 0.0], [-1.905, 2.694, 0.0], [-9.525, 2.694, 0.0], [-5.715, 1.347, 1.905], [-1.905, 1.347, 1.905], [-9.525, 1.347, 1.905], [-3.81, 0.0, 1.905], [-11.43, 0.0, 1.905], [-7.62, 0.0, 1.905], [-3.81, 4.041, 3.81], [-11.43, 4.041, 3.81], [-7.62, 4.041, 3.81], [-1.905, 2.694, 3.81], [-9.525, 2.694, 3.81], [-5.715, 2.694, 3.81], [-1.905, 1.345, 5.72], [-9.525, 1.344, 5.714], [-5.712, 1.347, 5.723], [-11.43, -0.004, 5.709], [-7.617, 0.001, 5.704], [-3.808, -0.006, 5.715], [-7.618, 4.041, 7.61], [0.001, 4.042, 7.625], [-3.804, 4.046, 7.643], [-5.71, 2.699, 7.623], [-1.902, 2.692, 7.62], [-9.524, 2.69, 7.615], [-7.609, 5.388, 9.505], [-0.005, 5.388, 9.524], [-3.803, 5.396, 9.54], [-5.702, 1.342, 9.536], [-9.526, 1.344, 9.531], [-1.904, 1.358, 9.541], [-7.576, 3.985, 11.374], [-9.534, 2.765, 11.382], [-0.016, 4.086, 11.459], [-3.824, 4.021, 11.47], [-1.905, 2.705, 11.44], [-5.696, 2.613, 11.484], [-9.472, 1.421, 13.271], [-7.734, 5.189, 13.321], [-5.69, 1.092, 13.308], [-2.024, 1.355, 13.326], [-0.0, 5.44, 13.38], [-3.685, 5.028, 13.617], [-8.565, 4.408, 15.502], [-0.267, 4.388, 15.569], [-5.693, 1.753, 15.57], [-8.696, 1.723, 15.57], [-2.928, 1.962, 15.695], [-3.035, 4.377, 15.762], [-0.072, 1.666, 15.844], [-5.368, 4.25, 15.941], [-7.192, 3.052, 16.993], [-7.075, 0.399, 17.048], [-10.013, 3.131, 17.07], [-9.948, 0.372, 17.152], [-4.362, 0.577, 17.194], [-1.595, 0.437, 17.227], [-1.427, 3.111, 17.226], [-3.025, 4.407, 18.513], [-8.543, 4.436, 18.604], [-0.01, 4.478, 18.625], [-8.575, 1.756, 18.633], [-5.775, 4.442, 18.672], [-0.006, 1.751, 18.672], [-5.775, 1.815, 18.68], [-2.929, 1.807, 18.705], [-7.223, 3.108, 20.23], [-4.333, 3.138, 20.229], [-1.459, 3.144, 20.133], [-10.007, 3.118, 20.167], [-7.224, 0.41, 20.208], [-4.324, 0.412, 20.146], [-1.466, 0.4, 20.153], [-10.008, 0.41, 20.158], [-8.639, 4.46, 21.755], [-5.764, 4.475, 21.706], [-2.87, 4.473, 21.704], [-0.035, 4.459, 21.708], [-8.64, 1.762, 21.744], [-5.757, 1.753, 21.689], [-2.867, 1.763, 21.687], [-0.041, 1.771, 21.684], [-7.164, 3.106, 23.234], [-4.328, 3.108, 23.177], [-1.463, 3.106, 23.27], [-10.069, 3.105, 23.285], [-7.164, 0.426, 23.241], [-4.33, 0.43, 23.228], [-1.459, 0.436, 23.257], [-10.075, 0.433, 23.282]]}, "structure_relaxed_in_r2scan": {"lattice_angstrom": [[0.0, 5.388, 0.0], [-11.43, 0.0, 0.0], [-3.868, -2.575, 43.528]], "species": ["Ga", "Ga", "Ga", "Ga", "Ga", "Ga", "Ga", "Ga", "Ni", "Ni", "Ni", "Ni", "Ni", "Ni", "Ni", "Ni", "Ga", "Ga", "Ga", "Ga", "Ga", "Ga", "Ga", "Ga", "Zn", "Zn", "Zn", "S", "S", "S", "Zn", "Zn", "Zn", "S", "S", "S", "S", "S", "S", "Zn", "Zn", "Zn", "Zn", "Zn", "Zn", "S", "S", "S", "S", "S", "S", "Zn", "Zn", "Zn", "S", "S", "S", "Zn", "Zn", "Zn", "S", "S", "S", "Zn", "Zn", "Zn", "S", "S", "S", "Zn", "Zn", "Zn", "S", "S", "S", "Zn", "Zn", "Zn", "S", "S", "S", "Zn", "Zn", "Zn", "S", "S", "S", "Zn", "Zn", "Zn", "S", "S", "S", "Zn", "Zn", "Zn", "Zn", "Zn", "Zn", "S", "S", "S", "S", "Zn", "S", "S", "Zn", "Zn", "S", "Zn", "S", "S", "Zn", "Ga", "Ga", "Ga", "Ga", "Ga", "Ga", "Ni", "Ga", "Ga", "Ni", "Ni", "Ni", "Ni", "Ni", "Ni", "Ni", "Ga", "Ga", "Ga", "Ga", "Ga", "Ga", "Ga", "Ga", "Ni", "Ni", "Ni", "Ni", "Ni", "Ni", "Ni", "Ni", "Ga", "Ga", "Ga", "Ga", "Ga", "Ga", "Ga", "Ga", "Ni", "Ni", "Ni", "Ni", "Ni", "Ni", "Ni", "Ni"], "cartesian_positions_angstrom": [[-10.5, 1.656, -18.767], [-4.72, 1.66, -18.784], [-1.871, 1.646, -18.769], [-7.63, 1.662, -18.706], [-10.551, 4.346, -18.713], [-4.668, 4.34, -18.733], [-7.628, 4.352, -18.625], [-1.874, 4.345, -18.714], [-6.031, 0.297, -17.268], [-9.196, 0.297, -17.239], [-6.092, 3.057, -17.173], [-9.132, 3.054, -17.152], [-0.515, 0.351, -17.12], [-3.27, 0.345, -17.15], [-0.466, 2.935, -17.15], [-3.319, 2.937, -17.167], [-7.604, 1.603, -16.001], [-1.9, 4.313, -15.72], [-4.85, 1.664, -15.645], [-10.37, 1.669, -15.618], [-1.906, 1.692, -15.587], [-7.605, 4.327, -15.621], [-10.559, 4.327, -15.553], [-4.669, 4.324, -15.565], [-7.615, 5.378, -13.408], [-11.354, 5.15, -13.336], [-3.899, 5.145, -13.344], [-5.642, 1.387, -13.317], [-9.6, 1.378, -13.305], [-1.91, 1.168, -13.296], [-9.522, 2.737, -11.429], [-1.907, 2.634, -11.446], [-5.716, 2.734, -11.433], [-7.619, 4.08, -11.45], [-0.029, 3.993, -11.357], [-3.784, 3.995, -11.359], [-9.519, 1.352, -9.535], [-5.72, 1.352, -9.536], [-1.905, 1.336, -9.508], [-7.619, 5.392, -9.528], [-11.426, 5.398, -9.5], [-3.813, 5.398, -9.502], [-9.52, 2.691, -7.625], [-5.717, 2.69, -7.626], [-1.904, 2.704, -7.618], [-7.619, 4.041, -7.624], [-11.423, 4.04, -7.605], [-3.815, 4.04, -7.606], [-1.904, 1.35, -5.714], [-9.522, 1.348, -5.715], [-5.717, 1.348, -5.715], [-11.428, 0.005, -5.71], [-7.619, -0.002, -5.718], [-3.811, 0.005, -5.71], [-11.43, 4.041, -3.81], [-7.62, 4.041, -3.81], [-3.81, 4.041, -3.81], [-9.525, 2.694, -3.81], [-5.715, 2.694, -3.81], [-1.905, 2.694, -3.81], [-9.525, 1.347, -1.905], [-5.715, 1.347, -1.905], [-1.905, 1.347, -1.905], [-7.62, 0.0, -1.905], [-3.81, 0.0, -1.905], [-11.43, 0.0, -1.905], [-7.62, 4.041, 0.0], [-3.81, 4.041, 0.0], [-11.43, 4.041, 0.0], [-5.715, 2.694, 0.0], [-1.905, 2.694, 0.0], [-9.525, 2.694, 0.0], [-5.715, 1.347, 1.905], [-1.905, 1.347, 1.905], [-9.525, 1.347, 1.905], [-3.81, 0.0, 1.905], [-11.43, 0.0, 1.905], [-7.62, 0.0, 1.905], [-3.81, 4.041, 3.81], [-11.43, 4.041, 3.81], [-7.62, 4.041, 3.81], [-1.905, 2.694, 3.81], [-9.525, 2.694, 3.81], [-5.715, 2.694, 3.81], [-1.906, 1.345, 5.714], [-9.526, 1.344, 5.709], [-5.712, 1.349, 5.718], [-11.431, -0.002, 5.712], [-7.618, 0.004, 5.706], [-3.81, -0.002, 5.717], [-7.622, 4.037, 7.602], [-0.002, 4.036, 7.614], [-3.807, 4.044, 7.632], [-5.713, 2.701, 7.619], [-1.906, 2.692, 7.615], [-9.526, 2.688, 7.611], [-7.614, 5.393, 9.497], [-0.01, 5.389, 9.513], [-3.81, 5.396, 9.535], [-5.709, 1.341, 9.518], [-9.53, 1.339, 9.51], [-1.91, 1.351, 9.521], [-7.583, 3.98, 11.347], [-9.542, 2.76, 11.37], [-0.029, 4.071, 11.425], [-3.837, 4.01, 11.441], [-1.914, 2.688, 11.432], [-5.708, 2.6, 11.478], [-9.5, 1.429, 13.247], [-7.787, 5.182, 13.293], [-5.702, 1.08, 13.284], [-2.03, 1.342, 13.306], [-0.012, 5.39, 13.374], [-3.676, 5.012, 13.589], [-8.543, 4.418, 15.493], [-0.222, 4.414, 15.593], [-5.688, 1.758, 15.55], [-8.713, 1.733, 15.551], [-2.894, 1.957, 15.689], [-3.048, 4.369, 15.756], [-0.043, 1.657, 15.946], [-5.374, 4.246, 15.949], [-7.191, 3.035, 16.957], [-7.055, 0.399, 17.042], [-9.968, 3.153, 17.081], [-9.852, 0.379, 17.19], [-4.377, 0.58, 17.193], [-1.644, 0.432, 17.241], [-1.434, 3.131, 17.236], [-3.046, 4.406, 18.525], [-8.51, 4.432, 18.639], [0.011, 4.493, 18.598], [-8.547, 1.771, 18.665], [-5.803, 4.446, 18.695], [0.011, 1.755, 18.672], [-5.798, 1.826, 18.691], [-2.932, 1.809, 18.718], [-7.241, 3.111, 20.303], [-4.334, 3.136, 20.221], [-1.429, 3.157, 20.101], [-10.014, 3.134, 20.183], [-7.22, 0.412, 20.256], [-4.34, 0.422, 20.136], [-1.455, 0.398, 20.134], [-10.013, 0.409, 20.16], [-8.665, 4.468, 21.793], [-5.746, 4.479, 21.725], [-2.857, 4.474, 21.697], [-0.05, 4.462, 21.735], [-8.667, 1.761, 21.773], [-5.743, 1.753, 21.699], [-2.851, 1.768, 21.676], [-0.055, 1.778, 21.694], [-7.154, 3.108, 23.221], [-4.306, 3.108, 23.161], [-1.476, 3.099, 23.325], [-10.097, 3.099, 23.332], [-7.16, 0.43, 23.242], [-4.303, 0.436, 23.237], [-1.47, 0.444, 23.286], [-10.112, 0.442, 23.313]]}}, {"contact_face": "(110)", "contact_strains_percent": [7.0, -6.4], "area_angstrom2": 82.1, "formula": "Ga49Ni49S60Zn55", "electron_barrier_eV": 1.24, "hole_barrier_eV": 2.11, "interface_energy_J_per_m2": 0.94, "k_mesh": [4, 2, 1], "largest_force_eV_per_angstrom": 0.059, "relaxation_settled": true, "thickest_mixed_layer_angstrom": 0.0, "contact_atoms": 98, "contact_atoms_over_3.6_angstrom_from_the_semiconductors": 67, "structure_from_the_learned_potential": {"lattice_angstrom": [[3.81, 5.388, 0.0], [-11.43, 5.388, 0.0], [3.606, -2.775, 42.521]], "species": ["Ga", "Ga", "Ga", "Ga", "Ni", "Ga", "Ni", "Ga", "Ga", "Ni", "Ni", "Ni", "Ni", "Ni", "Ni", "Ga", "Ni", "Ga", "Ni", "Ni", "Ga", "Ni", "Ga", "Ga", "Ni", "Ga", "S", "Ga", "Ni", "S", "S", "Zn", "S", "S", "S", "Zn", "Zn", "S", "Zn", "S", "Zn", "S", "S", "Zn", "S", "Zn", "S", "Zn", "Zn", "Zn", "Zn", "Zn", "Zn", "S", "S", "S", "S", "S", "S", "S", "S", "Zn", "Zn", "Zn", "Zn", "S", "S", "S", "S", "Zn", "Zn", "Zn", "Zn", "S", "S", "S", "S", "Zn", "Zn", "Zn", "Zn", "S", "S", "S", "S", "Zn", "Zn", "Zn", "Zn", "S", "S", "S", "S", "Zn", "Zn", "Zn", "Zn", "S", "S", "S", "S", "Zn", "Zn", "Zn", "Zn", "S", "S", "S", "S", "Zn", "Zn", "Zn", "Zn", "S", "S", "S", "S", "Zn", "Zn", "Zn", "Zn", "Zn", "S", "Zn", "Zn", "S", "S", "S", "Zn", "Zn", "S", "Zn", "S", "S", "Zn", "Zn", "S", "S", "Zn", "S", "Zn", "S", "Ga", "S", "Ni", "Ga", "Ga", "Ga", "Ga", "Ga", "Ni", "Ni", "Ni", "Ni", "Ni", "Ni", "Ni", "Ga", "Ni", "Ni", "Ni", "Ni", "Ni", "Ni", "Ga", "Ga", "Ga", "Ga", "Ga", "Ga", "Ga", "Ni", "Ga", "Ni", "Ga", "Ni", "Ga", "Ni", "Ga", "Ni", "Ga", "Ni", "Ga", "Ni", "Ga", "Ni", "Ga", "Ni", "Ga", "Ni", "Ga", "Ni", "Ga", "Ni", "Ga", "Ni", "Ga", "Ni", "Ga", "Ni", "Ga", "Ni", "Ga", "Ni", "Ga", "Ni", "Ga", "Ni", "Ga", "Ni", "Ga", "Ni", "Ga"], "cartesian_positions_angstrom": [[-4.848, 3.349, -17.574], [0.459, 5.053, -17.189], [-2.101, 4.277, -17.275], [3.138, 5.773, -17.045], [-1.583, 6.532, -17.489], [-3.858, 7.747, -17.022], [-6.405, 9.517, -16.974], [-7.084, 7.21, -16.781], [-9.609, 6.515, -16.817], [-4.079, 5.568, -17.83], [-2.612, 1.973, -17.07], [2.331, 3.509, -16.891], [-0.112, 2.698, -16.994], [-7.857, 4.751, -16.448], [-3.736, 3.878, -15.556], [-0.367, 6.824, -15.349], [-5.422, 8.124, -15.081], [-7.666, 9.154, -14.95], [-2.362, 8.21, -15.253], [1.852, 5.473, -15.106], [-5.588, 5.286, -15.736], [-9.651, 5.277, -14.736], [-1.661, 3.18, -14.757], [0.888, 3.357, -14.822], [-7.428, 6.522, -14.499], [-7.669, 4.17, -13.991], [-9.485, 7.03, -13.461], [-3.737, 5.171, -13.612], [-0.141, 5.248, -13.532], [-5.571, 6.801, -13.316], [-1.964, 6.754, -13.415], [-7.662, 10.884, -13.134], [-2.03, 1.29, -13.184], [-7.594, 4.039, -11.546], [-0.034, 4.101, -11.543], [-1.897, 8.073, -11.45], [-9.568, 8.163, -11.351], [-3.809, 4.072, -11.481], [-5.686, 8.104, -11.373], [-7.609, 9.435, -11.336], [-1.886, 2.761, -11.293], [-9.526, 6.737, -9.536], [-1.893, 6.74, -9.556], [-7.613, 5.399, -9.597], [-5.711, 6.734, -9.517], [-0.009, 5.365, -9.579], [-1.917, 1.339, -9.488], [-3.803, 5.408, -9.539], [-7.622, 10.787, -9.452], [-9.526, 8.08, -7.607], [-5.71, 8.079, -7.601], [-1.904, 8.084, -7.634], [-1.907, 2.702, -7.591], [-7.621, 4.049, -7.675], [0.0, 4.044, -7.646], [-3.809, 4.05, -7.644], [-7.619, 9.422, -7.585], [-5.715, 6.727, -5.712], [-1.906, 6.74, -5.729], [-9.521, 6.729, -5.715], [-1.909, 1.345, -5.707], [-7.618, 5.374, -5.727], [-3.807, 5.385, -5.714], [-0.001, 0.008, -5.69], [-0.004, 5.384, -5.718], [-7.62, 4.041, -3.81], [-3.81, 4.041, -3.81], [-7.62, 9.429, -3.81], [0.0, 4.041, -3.81], [-5.715, 8.082, -3.81], [-5.715, 2.694, -3.81], [-9.525, 8.082, -3.81], [-1.905, 2.694, -3.81], [-5.715, 6.735, -1.905], [-1.905, 6.735, -1.905], [-9.525, 6.735, -1.905], [-1.905, 1.347, -1.905], [-7.62, 5.388, -1.905], [-3.81, 5.388, -1.905], [0.0, 0.0, -1.905], [0.0, 5.388, -1.905], [-7.62, 4.041, 0.0], [-3.81, 4.041, 0.0], [-7.62, 9.429, 0.0], [0.0, 4.041, 0.0], [-5.715, 8.082, 0.0], [-5.715, 2.694, 0.0], [-9.525, 8.082, 0.0], [-1.905, 2.694, 0.0], [-5.715, 6.735, 1.905], [-1.905, 6.735, 1.905], [-9.525, 6.735, 1.905], [-1.905, 1.347, 1.905], [-7.62, 5.388, 1.905], [-3.81, 5.388, 1.905], [0.0, 0.0, 1.905], [0.0, 5.388, 1.905], [-7.62, 4.041, 3.81], [-3.81, 4.041, 3.81], [-7.62, 9.429, 3.81], [0.0, 4.041, 3.81], [-5.715, 8.082, 3.81], [-5.715, 2.694, 3.81], [1.905, 2.694, 3.81], [-1.905, 2.694, 3.81], [-5.721, 6.722, 5.71], [-1.902, 6.748, 5.73], [-9.528, 6.729, 5.725], [-1.902, 1.337, 5.694], [-7.627, 5.37, 5.731], [-3.805, 5.396, 5.703], [0.002, -0.007, 5.701], [-0.003, 5.388, 5.715], [-7.618, 9.392, 7.589], [0.001, 4.052, 7.649], [-3.796, 4.063, 7.626], [-7.642, 4.043, 7.673], [-1.904, 2.711, 7.559], [-1.903, 8.112, 7.624], [-9.535, 8.064, 7.633], [-5.712, 8.046, 7.619], [-0.013, 5.427, 9.542], [-1.894, 1.333, 9.435], [-7.632, 10.75, 9.462], [-3.754, 5.43, 9.519], [-9.552, 6.713, 9.563], [-5.722, 6.667, 9.516], [-1.884, 6.809, 9.568], [-7.65, 5.337, 9.64], [-1.897, 2.692, 11.281], [-7.623, 9.331, 11.305], [-9.589, 8.102, 11.407], [-0.039, 4.101, 11.498], [-3.74, 4.088, 11.432], [-5.676, 8.034, 11.353], [-5.706, 2.824, 11.444], [-7.67, 4.046, 11.599], [-1.874, 1.192, 13.055], [-7.666, 10.517, 13.238], [-9.642, 7.151, 13.591], [-2.981, 4.759, 13.517], [-1.809, 6.948, 13.413], [0.08, 5.203, 13.679], [-6.003, 6.907, 13.432], [-7.783, 6.584, 14.79], [-5.571, 5.196, 14.938], [-2.106, 2.07, 15.305], [0.663, 2.767, 15.473], [-8.033, 4.232, 14.208], [-8.071, 9.557, 15.705], [-2.478, 8.297, 15.088], [-9.95, 5.506, 14.962], [-0.658, 6.746, 15.521], [-6.126, 8.468, 14.883], [-1.214, 4.256, 15.526], [1.179, 5.078, 15.88], [-3.776, 3.804, 15.553], [-2.895, 6.018, 15.849], [-0.723, 2.674, 17.565], [-7.175, 4.847, 16.815], [-9.663, 8.782, 17.753], [-3.21, 1.836, 17.543], [-6.016, 9.606, 17.05], [-4.748, 5.622, 17.298], [-5.306, 3.128, 17.266], [2.52, 5.774, 17.79], [-6.701, 7.228, 16.905], [-4.208, 8.001, 16.83], [-9.175, 6.535, 16.914], [-0.27, 5.045, 17.715], [-2.692, 4.171, 17.653], [-8.094, 7.058, 19.05], [-8.716, 4.706, 19.073], [-4.297, 3.913, 19.469], [-1.076, 6.96, 19.464], [-5.502, 7.75, 18.969], [-6.216, 5.467, 19.186], [-10.571, 6.298, 18.82], [-7.513, 9.323, 18.92], [-1.624, 4.65, 19.794], [-2.265, 2.377, 19.701], [-3.018, 8.543, 19.172], [-3.574, 6.215, 19.345], [0.893, 5.487, 19.874], [0.384, 3.129, 19.769], [-8.899, 9.016, 20.908], [-9.525, 6.697, 21.022], [-5.065, 5.875, 21.39], [-5.713, 3.544, 21.429], [-6.366, 9.807, 21.153], [-6.963, 7.473, 21.128], [-1.238, 2.768, 21.927], [3.15, 5.976, 20.786], [-2.509, 6.607, 21.569], [-3.144, 4.31, 21.657], [-7.6, 5.13, 21.236], [-4.44, 8.199, 21.236], [-3.796, 2.021, 21.641], [-0.49, 5.111, 21.912], [1.764, 5.64, 22.662], [0.999, 3.295, 22.847], [-5.882, 7.885, 23.274], [-6.527, 5.568, 23.436], [-10.964, 6.345, 23.009], [-7.829, 9.455, 23.137], [-2.069, 4.745, 23.798], [-2.697, 2.404, 23.858], [-3.314, 8.613, 23.438], [-3.986, 6.306, 23.546], [-8.444, 7.142, 23.169], [-9.063, 4.82, 23.328], [-4.628, 3.979, 23.606], [-1.311, 7.017, 23.711]]}, "structure_relaxed_in_r2scan": {"lattice_angstrom": [[3.81, 5.388, 0.0], [-11.43, 5.388, 0.0], [3.628, -2.81, 42.53]], "species": ["Ga", "Ga", "Ga", "Ga", "Ni", "Ga", "Ni", "Ga", "Ga", "Ni", "Ni", "Ni", "Ni", "Ni", "Ni", "Ga", "Ni", "Ga", "Ni", "Ni", "Ga", "Ni", "Ga", "Ga", "Ni", "Ga", "S", "Ga", "Ni", "S", "S", "Zn", "S", "S", "S", "Zn", "Zn", "S", "Zn", "S", "Zn", "S", "S", "Zn", "S", "Zn", "S", "Zn", "Zn", "Zn", "Zn", "Zn", "Zn", "S", "S", "S", "S", "S", "S", "S", "S", "Zn", "Zn", "Zn", "Zn", "S", "S", "S", "S", "Zn", "Zn", "Zn", "Zn", "S", "S", "S", "S", "Zn", "Zn", "Zn", "Zn", "S", "S", "S", "S", "Zn", "Zn", "Zn", "Zn", "S", "S", "S", "S", "Zn", "Zn", "Zn", "Zn", "S", "S", "S", "S", "Zn", "Zn", "Zn", "Zn", "S", "S", "S", "S", "Zn", "Zn", "Zn", "Zn", "S", "S", "S", "S", "Zn", "Zn", "Zn", "Zn", "Zn", "S", "Zn", "Zn", "S", "S", "S", "Zn", "Zn", "S", "Zn", "S", "S", "Zn", "Zn", "S", "S", "Zn", "S", "Zn", "S", "Ga", "S", "Ni", "Ga", "Ga", "Ga", "Ga", "Ga", "Ni", "Ni", "Ni", "Ni", "Ni", "Ni", "Ni", "Ga", "Ni", "Ni", "Ni", "Ni", "Ni", "Ni", "Ga", "Ga", "Ga", "Ga", "Ga", "Ga", "Ga", "Ni", "Ga", "Ni", "Ga", "Ni", "Ga", "Ni", "Ga", "Ni", "Ga", "Ni", "Ga", "Ni", "Ga", "Ni", "Ga", "Ni", "Ga", "Ni", "Ga", "Ni", "Ga", "Ni", "Ga", "Ni", "Ga", "Ni", "Ga", "Ni", "Ga", "Ni", "Ga", "Ni", "Ga", "Ni", "Ga", "Ni", "Ga", "Ni", "Ga", "Ni", "Ga"], "cartesian_positions_angstrom": [[-4.869, 3.358, -17.565], [0.443, 5.059, -17.189], [-2.105, 4.28, -17.253], [3.138, 5.788, -17.038], [-1.582, 6.54, -17.464], [-3.876, 7.756, -16.993], [-6.394, 9.525, -16.983], [-7.078, 7.217, -16.803], [-9.618, 6.532, -16.799], [-4.069, 5.581, -17.777], [-2.644, 1.973, -17.072], [2.308, 3.535, -16.928], [-0.15, 2.706, -16.991], [-7.836, 4.776, -16.503], [-3.737, 3.854, -15.551], [-0.37, 6.806, -15.319], [-5.437, 8.126, -15.055], [-7.67, 9.15, -14.979], [-2.358, 8.222, -15.239], [1.834, 5.464, -15.113], [-5.586, 5.276, -15.748], [-9.625, 5.27, -14.744], [-1.64, 3.233, -14.731], [0.887, 3.35, -14.828], [-7.379, 6.542, -14.517], [-7.665, 4.194, -13.99], [-9.488, 7.034, -13.488], [-3.716, 5.158, -13.612], [-0.14, 5.236, -13.53], [-5.554, 6.795, -13.3], [-1.964, 6.76, -13.41], [-7.644, 10.866, -13.145], [-1.997, 1.297, -13.218], [-7.598, 4.027, -11.512], [-0.028, 4.094, -11.516], [-1.902, 8.054, -11.45], [-9.571, 8.145, -11.372], [-3.816, 4.056, -11.456], [-5.691, 8.091, -11.373], [-7.611, 9.425, -11.326], [-1.886, 2.755, -11.306], [-9.527, 6.733, -9.527], [-1.897, 6.733, -9.535], [-7.618, 5.392, -9.598], [-5.718, 6.724, -9.499], [-0.009, 5.36, -9.579], [-1.916, 1.335, -9.481], [-3.808, 5.402, -9.542], [-7.624, 10.785, -9.457], [-9.527, 8.078, -7.616], [-5.711, 8.079, -7.605], [-1.907, 8.084, -7.635], [-1.908, 2.7, -7.598], [-7.623, 4.047, -7.661], [0.0, 4.039, -7.633], [-3.811, 4.046, -7.632], [-7.619, 9.42, -7.58], [-5.714, 6.727, -5.706], [-1.905, 6.739, -5.721], [-9.522, 6.729, -5.71], [-1.91, 1.345, -5.703], [-7.619, 5.374, -5.735], [-3.807, 5.385, -5.722], [-0.002, 0.007, -5.7], [-0.004, 5.382, -5.726], [-7.62, 4.041, -3.81], [-3.81, 4.041, -3.81], [-7.62, 9.429, -3.81], [0.0, 4.041, -3.81], [-5.715, 8.082, -3.81], [-5.715, 2.694, -3.81], [-9.525, 8.082, -3.81], [-1.905, 2.694, -3.81], [-5.715, 6.735, -1.905], [-1.905, 6.735, -1.905], [-9.525, 6.735, -1.905], [-1.905, 1.347, -1.905], [-7.62, 5.388, -1.905], [-3.81, 5.388, -1.905], [0.0, 0.0, -1.905], [0.0, 5.388, -1.905], [-7.62, 4.041, 0.0], [-3.81, 4.041, 0.0], [-7.62, 9.429, 0.0], [0.0, 4.041, 0.0], [-5.715, 8.082, 0.0], [-5.715, 2.694, 0.0], [-9.525, 8.082, 0.0], [-1.905, 2.694, 0.0], [-5.715, 6.735, 1.905], [-1.905, 6.735, 1.905], [-9.525, 6.735, 1.905], [-1.905, 1.347, 1.905], [-7.62, 5.388, 1.905], [-3.81, 5.388, 1.905], [0.0, 0.0, 1.905], [0.0, 5.388, 1.905], [-7.62, 4.041, 3.81], [-3.81, 4.041, 3.81], [-7.62, 9.429, 3.81], [0.0, 4.041, 3.81], [-5.715, 8.082, 3.81], [-5.715, 2.694, 3.81], [1.905, 2.694, 3.81], [-1.905, 2.694, 3.81], [-5.721, 6.723, 5.707], [-1.901, 6.748, 5.723], [-9.532, 6.732, 5.722], [-1.904, 1.339, 5.692], [-7.63, 5.373, 5.736], [-3.806, 5.397, 5.708], [-0.0, -0.007, 5.708], [-0.004, 5.386, 5.723], [-7.624, 9.396, 7.588], [-0.004, 4.053, 7.645], [-3.799, 4.064, 7.617], [-7.643, 4.041, 7.659], [-1.908, 2.713, 7.562], [-1.904, 8.114, 7.622], [-9.54, 8.068, 7.638], [-5.716, 8.05, 7.621], [-0.019, 5.425, 9.552], [-1.9, 1.331, 9.424], [-7.638, 10.75, 9.472], [-3.758, 5.431, 9.52], [-9.562, 6.72, 9.557], [-5.729, 6.666, 9.503], [-1.89, 6.806, 9.548], [-7.662, 5.347, 9.625], [-1.907, 2.686, 11.282], [-7.636, 9.333, 11.307], [-9.602, 8.09, 11.431], [-0.051, 4.1, 11.497], [-3.75, 4.085, 11.415], [-5.698, 8.018, 11.366], [-5.722, 2.828, 11.432], [-7.689, 4.046, 11.553], [-1.89, 1.188, 13.039], [-7.674, 10.528, 13.247], [-9.656, 7.163, 13.612], [-3.009, 4.784, 13.507], [-1.871, 6.962, 13.372], [0.033, 5.23, 13.691], [-6.003, 6.905, 13.437], [-7.777, 6.595, 14.798], [-5.591, 5.187, 14.952], [-2.108, 2.107, 15.269], [0.686, 2.803, 15.474], [-8.029, 4.253, 14.152], [-8.061, 9.509, 15.704], [-2.489, 8.279, 15.08], [-9.946, 5.492, 14.949], [-0.643, 6.751, 15.532], [-6.065, 8.436, 14.931], [-1.202, 4.274, 15.52], [1.215, 5.098, 15.855], [-3.774, 3.828, 15.544], [-2.879, 6.016, 15.858], [-0.716, 2.652, 17.532], [-7.176, 4.815, 16.823], [-9.659, 8.792, 17.75], [-3.18, 1.821, 17.518], [-6.022, 9.615, 17.072], [-4.742, 5.601, 17.299], [-5.285, 3.114, 17.256], [2.529, 5.763, 17.785], [-6.723, 7.219, 16.928], [-4.212, 7.988, 16.824], [-9.201, 6.536, 16.921], [-0.258, 5.036, 17.7], [-2.685, 4.156, 17.664], [-8.112, 7.072, 19.07], [-8.734, 4.708, 19.098], [-4.32, 3.967, 19.481], [-1.07, 6.989, 19.469], [-5.466, 7.735, 18.941], [-6.232, 5.49, 19.176], [-10.587, 6.279, 18.841], [-7.523, 9.32, 18.944], [-1.627, 4.679, 19.806], [-2.276, 2.396, 19.686], [-3.026, 8.578, 19.089], [-3.546, 6.244, 19.34], [0.904, 5.486, 19.846], [0.371, 3.124, 19.752], [-8.923, 9.038, 20.936], [-9.528, 6.718, 21.048], [-5.061, 5.883, 21.359], [-5.715, 3.541, 21.42], [-6.39, 9.844, 21.156], [-6.972, 7.495, 21.144], [-1.223, 2.796, 21.902], [3.147, 5.995, 20.806], [-2.492, 6.599, 21.638], [-3.157, 4.315, 21.647], [-7.6, 5.139, 21.22], [-4.442, 8.207, 21.222], [-3.777, 2.027, 21.643], [-0.462, 5.117, 21.888], [1.77, 5.632, 22.677], [1.001, 3.29, 22.891], [-5.867, 7.828, 23.293], [-6.529, 5.524, 23.435], [-10.972, 6.343, 23.048], [-7.822, 9.429, 23.15], [-2.038, 4.723, 23.766], [-2.665, 2.388, 23.863], [-3.299, 8.56, 23.432], [-3.986, 6.268, 23.56], [-8.442, 7.102, 23.204], [-9.07, 4.779, 23.325], [-4.618, 3.951, 23.62], [-1.267, 6.988, 23.73]]}}], "notes_on_the_results": {"notes": ["in cell 4 the two interfaces together are rich in the semiconductor's anions, as the search could choose among a face's endings and add atoms; a real contact with fewer to draw on could have another barrier", "the search could add or remove atoms at the chemical potentials given, as if from a reservoir, and the interface energy includes what that gained; had the two crystals been their only source, with pure elements left over, the same cells would give 1.68 J/m², or less if those elements reacted in turn", "the calculated gap is 0.2 to 0.4 eV narrower than the measured one"]}, "run_times": ["structure search with the learned potential PET-MAD, 6 runs (102 to 256 atoms): 468 to 1,318 s each on 16 vCPUs (AMD EPYC, Intel Xeon).", "r²SCAN relaxation in our DFT code, 3 runs (161 to 213 atoms): 259 to 471 s each on 16 vCPUs (AMD EPYC).", "r²SCAN single point in our DFT code (195 atoms): 918 s on 60 vCPUs (Intel Xeon).", "r²SCAN relaxation in our DFT code (256 atoms): 322 s on 60 vCPUs (AMD EPYC).", "r²SCAN single point in our DFT code, 2 runs (213 to 256 atoms): 261 to 1,279 s each on 60 vCPUs (Intel Xeon).", "r²SCAN single point in our DFT code (161 atoms): 291 s on 16 vCPUs (AMD EPYC)."]}